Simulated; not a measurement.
{"formula": "Sr2AgGaF8", "space_group": "C2/m", "property": "refractive index and optical absorption", "method": {"name": "r²SCAN by independent particles, moved to HSE06's gap, without excitons, local fields, phonons or spin–orbit coupling", "program": "dft", "known_error": "In our tests on 54 crystals with direct gaps over 1.2 eV, it missed the refractive index measured below the gap by 3% on average, while Abbe numbers were about a quarter too high, and absorption near the edge was often only half the measured."}, "notes": ["The onsets rest on HSE06's gap, which is too narrow in such halides, and leave out excitons, which lower a real edge and so take back part of that error. In our tests on five, that gap lay from 1.5 eV under the measured edge of absorption to 0.3 above it.", "The remaining notes are on the crystal's structure and ground state.", "r²SCAN puts Cu's and Ag's filled d levels too high, so such a compound's gap is typically 1 to 2 eV too narrow, and can close."], "values": {"refractive_index_at_long_wavelengths": 1.49, "electronic_permittivity": 2.23, "refractive_index_at_589_nm": 1.5, "refractive_index_at_589_nm_by_polarisation": {"along b": 1.5, "along a": 1.5, "perpendicular to the ab plane": 1.51}, "birefringence_at_long_wavelengths": 0.016, "birefringence_at_589_nm": 0.016, "abbe_number": 74, "onset_of_direct_absorption_at_1_per_μm_eV": 5.73, "onset_above_band_gap_eV": 1.01, "onset_of_direct_absorption_at_10_per_μm_eV": 7.71, "direct_absorption_at_589_nm_per_μm": 0, "efficiency_of_an_ideal_solar_cell_0.5_μm_thick_by_direct_absorption_percent": 0.0}, "structure": {"cell": {"a": 6.766, "b": 7.096, "c": 7.748, "beta": 94.69}, "sites": [["Ag", "2a", 0, 0, 0], ["Sr", "4i", 0.4431, 0, 0.7393], ["Ga", "2c", 0, 0, 0.5], ["F", "4i", 0.2694, 0, 0.4502], ["F", "4i", 0.3109, 0, 0.0188], ["F", "8j", 0.067, 0.1801, 0.6774]], "relaxed_in": "r²SCAN", "starting_structure": "a calculated one from the Alexandria database"}, "ground_state": {"method": "r²SCAN", "program": "dft", "energy_above_hull_meV_per_atom": 59, "magnetic_order": "none"}, "notes_on_the_results": {"notes": ["Every transition is moved up by 1.37 eV, which makes the least direct gap 4.97 eV, as in HSE06. The band gap in HSE06 is 4.71 eV, and without phonons nothing is absorbed between the two.", "The transition across r²SCAN's least direct gap, at Γ, is forbidden or nearly so: its Kane energy 2|p|²/m is under 0.01 eV. The first transition at that point whose mean Kane energy is 1 eV or more lies 2.82 eV higher.", "Direct absorption that is under 1 per μm, but can still matter in a thick piece, begins at the least direct gap of 4.97 eV.", "Some polarisation reaches 1 per μm at 5.37 eV, and each has done so by 6.64 eV. But they don't all reach it at once until 7.77 eV.", "Up to 12 eV, the mean ε₂, smoothed, has peaks of 1.6 at 9.1 eV and 1.2 at 11.0 eV."]}, "run_times": {"this_property": ["HSE06 single point with band energies (12 atoms, 30 k-points, bands at 4 k-points): 15 s on 16 vCPUs (AMD EPYC).", "r²SCAN single point with independent-particle optics, 2 runs (12 atoms, 96 k-points): 13 s (1 k-point for the optics, 33 empty bands) and 2.1 min (49 empty bands) on 4 vCPUs (AMD EPYC).", "Together these used 13 vCPU-minutes."]}}